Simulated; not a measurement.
{"formula": "InGa3N4", "space_group": "P3m1", "property": "second-order optical susceptibility", "method": {"name": "r²SCAN perturbation theory to third order, for the electrons at low frequency with the ions held", "program": "The DFT code, with our own scripts for the figures over directions", "known_error": "In our tests on CdTe, ZnGeP₂, GaAs and ZnO, whose gaps in r²SCAN are under 1.5 eV, the largest entries were 1.2, 1.2, 1.35 and 3.2 times those measured with infrared light (ZnO's by Zu et al., arXiv:2304.14532), and a smaller entry was far rougher."}, "notes": ["The response has local fields but no excitons, and keeps r²SCAN's own gap, which is about 1.1 eV on its k-mesh, though a mesh can miss the band edges.", "d is half of χ⁽²⁾, in Voigt's notation with x along a and z along c. Symmetry, and Kleinman's at low frequency, gives the entries that aren't listed, and all change sign in the inverted crystal.", "A powder's d is Kurtz and Perry's root mean square over orientations, which ignores phase matching. The largest d is a size, without its sign.", "Miller's ratio is the powder's d over the cube of the mean linear susceptibility."], "structure": {"cell": {"a": 3.267, "c": 10.718}, "sites": [["In", "1a", 0, 0, 0], ["Ga", "1a", 0, 0, 0.4997], ["Ga", "1b", "1/3", "2/3", 0.2605], ["Ga", "1b", "1/3", "2/3", 0.7387], ["N", "1a", 0, 0, 0.2031], ["N", "1a", 0, 0, 0.6814], ["N", "1b", "1/3", "2/3", 0.4422], ["N", "1b", "1/3", "2/3", 0.9181]], "relaxed_in": "r²SCAN", "starting_structure": "a calculated one from the Alexandria database"}, "values": {"powder_d_pm_per_V": 8.88, "largest_d_with_pump_and_harmonic_polarised_alike_pm_per_V": 13.4, "light_polarised_for_that_d": "along c", "d_pm_per_V": {"d33": 13.4, "d22": -6.33, "d31": 3.9}, "refractive_indices_for_light_polarised": {"across c": 2.458, "along c": 2.512}, "miller_ratio_pm_per_V": 0.066}, "ground_state": {"method": "r²SCAN", "program": "dft", "energy_above_hull_meV_per_atom": 64, "magnetic_order": "none"}, "notes_on_the_results": {"notes": ["The remaining notes are on the crystal's structure and ground state.", "At its size, the gap in r²SCAN is typically 20 to 40% too narrow, by our tests, and can be under half the real one."]}, "run_times": {"this_property": ["r²SCAN DFPT Raman tensors and χ⁽²⁾ with their ground state (8 atoms, 147 k-points, 1,944-point k-mesh for the density and further k-points of its own for the field's response): 4.2 min on 16 vCPUs (AMD EPYC)."]}}